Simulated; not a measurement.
{"step": "CH3NC(CH3)NCH2* → CH3NC(CH3)NCH* + H*", "face": "RuAl(110)", "about": "Part of a network of reactions for the thermal atomic layer deposition of RuAl on itself. The slab was cut from the crystal at rev-vdW-DF2's lattice (a = 2.993 Å), and is 6.3 Å thick, with its lowest 50% of atoms held and Al and Ru outermost. In rev-vdW-DF2 its surface energy is 42% above that of the lowest face that was tried, (100), at chemical potentials midway between those of the film's equilibria with its two neighbouring solids. In rev-vdW-DF2's tests of this slab with Cl, CO and an adatom, a finer k-mesh than the energies' moved an energy of adsorption by up to 0.007 eV (0.4%), a wider cell (where the site was the same) by 0.01 eV (0.6%), and more held layers by 0.05 eV (2.7%), where the percentages are of those energies' mean size. The clean slab has no moment in rev-vdW-DF2, but r²SCAN+rVV10 has a magnetic state that is 1 meV an atom lower, which isn't used.", "method": "Plane-wave PAW DFT in our DFT code. rev-vdW-DF2 made the structures and vibrations, from starts that learned potentials proposed, and r²SCAN+rVV10, optB88-vdW and RPBE are single points on those structures. optB88-vdW is close kin to rev-vdW-DF2, so their agreement shows little, and RPBE has no dispersion, so it binds large fragments too weakly. A star marks what is adsorbed. Each fragment is alone in its cell on a clean face, where a film that grows is crowded and rough. Energies are electronic, with no zero-point energy unless they say so. The slab is Al32Ru32, with its lowest 32 atoms held, in a cell of 1.01 nm² by 25 Å, with a dipole correction. Its k-mesh is 2×2 shifted for structures and 3×3 for energies, which are extrapolated from a Gaussian smearing of 0.2 eV. Each energy had a search for lower electronic states. rev-vdW-DF2's also tested for a magnet, and the other methods have spin only where it found one. Wavenumbers are with the slab held still, so by the reduced mass the stretch of a bond to one of its atoms is too low, by up to about half where that atom is much the lighter. Reactants and products are each at their lowest found, and apart, from runs that aren't among those timed here. Free molecules and solids were relaxed in rev-vdW-DF2 too, in cells and meshes of their own, and each method has one cutoff for them and the slab. Atoms count as bonded within 1.22 times the sum of their covalent radii plus 0.1 Å, and hollows of different stacking aren't told apart.", "search": "The learned potential PET-MAD began 18 scans and 40 guesses with the bonds half made, and refined the lowest, which it also tried at 24 other places. Another learned potential climbed from 32 copies of the lowest tops. DFT tried 3 of the lowest paths, and a lower one may exist. Moves between sites and conformers are taken to be faster than the step. One calculator jumped between all these structures, which is the likely cause of any warning on its trajectory's energy.", "known_errors": ["Against 15 barriers of small molecules on Ru, Rh, Ir and NiAl, derived from measurements (three are those of functionals that match molecular beams, one of them RPBE), the mean absolute error was 0.41 eV (46% of the mean size) in rev-vdW-DF2, 0.50 (55%) in r²SCAN+rVV10, 0.35 (39%) in optB88-vdW and 0.16 (18%) in RPBE. On average rev-vdW-DF2 put the 7 from the gas 0.56 eV (77%) too low, the 5 splittings on the surface 0.29 eV (31%) too low and the 3 recombinations 0.28 eV (22%) too high. In rev-vdW-DF2, 29 differences between them of over 0.2 eV (0.87 on average) were 58% off, and 86% had the right sign. So rev-vdW-DF2 missed our pass mark (0.2 eV and 25%, with differences under 50% off and 85% right in sign). RPBE met it. Trends between faces are barely tested. No measured case had a halogen, a precursor or a large ligand, or was on Mo or a silicide.", "A random 162 steps were searched again on PET-MAD alone, about three times as hard and from another seed. In rev-vdW-DF2 its top was over 0.1 eV lower (about 14% of a typical barrier) in 24, and that much higher in 11. Only 10 of the lower ones were converged saddles that lead to the products, and those were at most 0.5 eV lower.", "As a test of the program alone, VASP made r²SCAN+rVV10 single points on the same structures for 1099 steps of smaller fragments without spin. Its barriers differed from our DFT code's by a mean 0.004 eV (0.6% of their mean size), and by at most 0.03."], "outcome": "The top is a saddle that was converged on DFT's forces, with a negative curvature along its mode. DFT relaxations from its two sides gave the structures before and after it. Those could stop at 0.05 eV/Å, so either may be a shelf and no true minimum.", "top_above_the_reactants_eV": {"rev-vdW-DF2": 0.07, "r²SCAN+rVV10": 0.06, "optB88-vdW": 0.1, "RPBE": 0.08, "range": "0.04 eV, of values near zero (0.04 eV without RPBE)"}, "top_above_the_free_molecule_eV": {"rev-vdW-DF2": -3.07, "r²SCAN+rVV10": -3.46, "optB88-vdW": -2.94, "RPBE": -1.47, "range": "1.99 eV, 73% of their mean size (0.52 eV without RPBE)", "signs": "agree"}, "reaction_energy_eV": {"rev-vdW-DF2": -0.53, "r²SCAN+rVV10": -0.64, "optB88-vdW": -0.51, "RPBE": -0.54, "range": "0.13 eV, 23% of their mean size (0.13 eV without RPBE)", "signs": "agree"}, "rates": {"about": "By transition-state theory, at kT/h over the highest in free energy of the top and the two sides, with no tunnelling, diffusion or count of equivalent paths. Where two fragments meet, a constant is per site, and is to be multiplied by both coverages. The adsorbate's atoms vibrate harmonically on a rigid slab, with imaginary modes and those under 50 cm⁻¹ raised to that, which understates the entropy of what is loosely bound.", "°C": [200, 300, 400], "forward": {"rev-vdW-DF2_zero_point_change_to_the_top_eV": -0.09, "rev-vdW-DF2_prefactor_over_the_top_at_300_°C_per_s": "7.2e+12", "log10_rate_constant_per_s": {"rev-vdW-DF2": [13.0, 13.0, 13.1], "r²SCAN+rVV10": [13.0, 13.1, 13.1], "optB88-vdW": [12.7, 12.8, 12.9], "RPBE": [12.9, 13.0, 13.0], "range": [0.3, 0.3, 0.2], "range_without_RPBE": [0.3, 0.3, 0.2]}}, "backward": {"rev-vdW-DF2_zero_point_change_to_the_top_eV": 0.0, "rev-vdW-DF2_prefactor_over_the_top_at_300_°C_per_s": "9.1e+12", "log10_rate_constant_per_s": {"rev-vdW-DF2": [6.5, 7.6, 8.5], "r²SCAN+rVV10": [5.3, 6.7, 7.7], "optB88-vdW": [6.4, 7.6, 8.4], "RPBE": [6.3, 7.5, 8.4], "range": [1.2, 0.9, 0.8], "range_without_RPBE": [1.2, 0.9, 0.8]}}, "from_the_gas": {"about": "Of an ideal gas that is trapped at every collision, and then either leaves or takes this step, on 15 sites a nm².", "collisions_per_site_and_s_at_10_Pa": [8800.0, 8000.0, 7400.0], "log10_chance_per_collision": {"rev-vdW-DF2": [0.0, 0.0, 0.0], "r²SCAN+rVV10": [0.0, 0.0, 0.0], "optB88-vdW": [0.0, 0.0, 0.0], "RPBE": [0.0, 0.0, 0.0], "range": [0.0, 0.0, 0.0], "range_without_RPBE": [0.0, 0.0, 0.0]}}}, "in_rev-vdW-DF2": {"apart": {"CH3NC(CH3)NCH2*": "C to 2 Ru; H to 1 Ru; N to 1 Al and 1 Ru; N to 1 Ru", "CH3NC(CH3)NCH*": "C to 2 Ru; N to 1 Al and 1 Ru; N to 1 Ru", "H*": "H to 2 Ru"}, "along_the_path": {"before": {"eV_against_the_top_on_the_structures_mesh": -0.07, "parting_C1–H3_Å": 1.2, "bonded": "C to 2 Ru; H to 1 Ru; N to 1 Al and 1 Ru; N to 1 Ru"}, "top": {"eV_against_the_top_on_the_structures_mesh": 0.0, "parting_C1–H3_Å": 1.47, "bonded": "C to 2 Ru; H to 1 Ru; N to 1 Al and 1 Ru; N to 1 Ru"}, "after": {"eV_against_the_top_on_the_structures_mesh": -0.62, "parting_C1–H3_Å": 2.92, "bonded": "C to 2 Ru; H to 2 Ru; N to 1 Al and 1 Ru; N to 1 Ru"}}, "at_the_top": {"bonds_to_the_slab_Å": {"C1–Ru(s)": [2.1, 2.14], "H3–Ru(s)": [1.69], "N4–Al(s)": [1.92], "N4–Ru(s)": [2.26], "N10–Ru(s)": [2.15]}, "own_bonds_Å": {"C1–N4": 1.4, "N4–C5": 1.38, "C5–C6": 1.5, "C5–N10": 1.32, "N10–C11": 1.47}, "bader_charge_e": -0.93, "bader_charges_e": {"C1": 0.12, "N4": -1.37, "C5": 0.96, "C6": 0.02, "N10": -1.1, "C11": 0.32}, "work_function_eV": {"clean": 4.91, "with_it": 3.72}, "d_band_centre_of_the_bonded_atoms_when_clean_eV": -0.83, "largest_move_of_a_slab_atom_Å": 0.22, "wavenumbers_cm-1": "727i 48 81 111 137 159 217 233 297 320 351 377 520 541 565 606 655 815 913 969 1000 1033 1075 1117 1186 1216 1314 1353 1379 1405 1424 1435 1452 1509 1768 2905 2942 2975 2992 3014 3031 3043", "structure_Å": "C1 0.00 0.00 1.63; H2 -0.57 0.20 2.55; H3 0.99 1.09 1.71; N4 0.68 -1.22 1.55; C5 0.83 -2.23 2.48; C6 0.15 -2.14 3.81; H7 -0.22 -3.12 4.14; H8 0.83 -1.76 4.59; H9 -0.71 -1.46 3.75; N10 1.58 -3.24 2.09; C11 1.83 -4.32 3.06; H12 1.91 -3.93 4.09; H13 1.03 -5.08 3.01; H14 2.78 -4.81 2.80; Ru(s) 0.53 1.34 0.10; Ru(s) -1.04 -1.07 0.10; Al(s) 1.69 -1.20 -0.09; Ru(s) 2.35 -3.65 0.12"}}, "notes": ["No barrier was sought between the gas and its adsorbed state."], "run_times": ["a search for a fragment's poses with the learned potential PET-MAD (78 atoms): 440 s on 16 vCPUs (AMD EPYC).", "a search for a step's saddles with the learned potential PET-MAD (78 atoms): 1,057 s on 16 vCPUs (Intel Xeon).", "rev-vdW-DF2 search for a saddle and its ends in our DFT code, with the learned potential PET-MAD choosing the steps, 2 runs (78 atoms): 297 to 1,245 s each on 16 vCPUs (AMD EPYC).", "rev-vdW-DF2 relaxation of a slab in our DFT code (64 atoms): 22 s on 16 vCPUs (AMD EPYC).", "rev-vdW-DF2 single point on a slab in our DFT code, with a search for lower electronic states, 3 runs (64 to 78 atoms): 15 to 723 s each on 16 vCPUs (AMD EPYC, Intel Xeon).", "r²SCAN+rVV10 single point on a slab in our DFT code, with a search for lower electronic states, 2 runs (64 to 78 atoms): 98 to 202 s each on 16 vCPUs (AMD EPYC, Intel Xeon).", "optB88-vdW single point on a slab in our DFT code, with a search for lower electronic states, 2 runs (64 to 78 atoms): 29 s each on 16 vCPUs (AMD EPYC).", "RPBE single point on a slab in our DFT code, with a search for lower electronic states, 2 runs (64 to 78 atoms): 24 to 56 s each on 16 vCPUs (AMD EPYC).", "searches for saddles and their ends with a learned potential, and not DFT (78 atoms): 7 s on one shared H100.", "rev-vdW-DF2 force constants of an adsorbate by finite differences in our DFT code, 3 runs (78 atoms): 370 to 1,308 s each on 16 vCPUs (AMD EPYC, Intel Xeon)."]}